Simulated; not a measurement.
{"formula": "Fe5Pt", "space_group": "Cmmm", "property": "magnetocrystalline anisotropy and orbital moments", "method": {"name": "r²SCAN with spin–orbit coupling, in the projected form, by second variation, summed by tetrahedra", "program": "dft", "known_error": "On 20 ferromagnetic metals in our tests, given their measured structures and orders, it had the measured easy direction for 16 and the anisotropy constant within a factor of two for 10, but another order can reverse its sign. r²SCAN has no unique form for spins that can tilt. On 60 random magnets with small cells, in the DFT code but with smearing, older PAW data and coarser k-meshes, the spin–orbit part in its multicollinear form, which we trust less, differed from the projected form's by a median of 21%, and had the other sign for 6. In the projected form, second variation came within 10% of self-consistent runs for 56 of the 58 of those that had both."}, "notes": ["These values belong to the calculated collinear order, which may well not be the real one, and another order would have others.", "The anisotropy field is 2K/M, the magnetic hardness is √(K/μ₀M²), and the bound on the energy product is for a coercivity as large as that field.", "With so heavy an element, second variation can be a third off a self-consistent result.", "The anisotropy is for 0 K, and includes the dipolar energy. We haven't tested the orbital moments against measurements.", "An element's sites are numbered as they come in the structure.", "The remaining notes are on the crystal's structure and ground state.", "r²SCAN puts the magnetic metals Cr, Fe and Co too low in energy beside many of their compounds, so one that has been made can seem unstable, most of all where that element is among its competing phases.", "r²SCAN can give a metal moments that are too large, or that the real one lacks, and can choose the wrong order."], "caution": "The crystal's structure or ground state is in some doubt; see the notes after the results.", "structure": {"cell": {"a": 2.899, "b": 12.449, "c": 4.186}, "sites": [["Fe", "2a", 0, 0, 0], ["Fe", "4i", 0, 0.3319, 0], ["Fe", "4j", 0, 0.1719, 0.5], ["Pt", "2c", 0.5, 0, 0.5]], "relaxed_in": "r²SCAN", "starting_structure": "a calculated one from the Alexandria database"}, "values": {"anisotropy_constant_MJ_per_m3": 0.52, "anisotropy_energy_meV_per_magnetic_atom": 0.049, "easy_axis": "c", "hard_axis": "a", "direction_is_clear_of_the_k_point_error": true, "anisotropy_field_T": 0.57, "magnetic_hardness_parameter": 0.36, "bound_on_the_energy_product_kJ_per_m3": 771, "spin_magnetisation_T": 2.26, "orbital_moments_μB": {"spins along c": {"Fe1": 0.066, "Fe2": 0.054, "Fe3": 0.058, "Pt": 0.12}, "spins along b": {"Fe1": 0.08, "Fe2": 0.057, "Fe3": 0.058, "Pt": 0.122}}}, "ground_state": {"method": "r²SCAN", "program": "dft", "energy_above_hull_meV_per_atom": 27, "magnetic_order": "ferromagnetic"}, "notes_on_the_results": {"notes": ["Spin–orbit coupling is added to the collinear state by second variation. In r²SCAN the spin moments within atomic spheres are Fe1 3.08, Fe2 2.87, Fe3 2.93, Pt 0.60 μB. The magnetic atoms are taken to be those of Fe1, Fe2 and Fe3.", "The easiest direction is c. Spins along b cost 0.049 meV per magnetic atom more, and along a, the hardest, 0.318. The barrier between the first two is K = 0.52 MJ/m³, to within about 0.08 from the k-points and how they are summed.", "In meV per magnetic atom, the energy along b less that along c is made of +0.045 from spin–orbit coupling in second variation with smearing, +0.004 from removing the smearing and −0.001 from the dipolar fields between the atoms (without a sample's shape). Half the change in each element's spin–orbit energy is Fe −0.026, Pt +0.079. That splits what two elements cause together equally between them, and would add up to the first part if second order were exact.", "Orbital moments are means over a site's atoms, projected on orthogonalised (Löwdin) atomic orbitals, in second variation, and positive where parallel to the atom's spin.", "The dipolar part is summed over the spin density of the run without spin–orbit coupling. It leaves out each atom's field on itself, taking an atom to be all the points that lie nearest to it.", "In its projected form, r²SCAN sees the spin density only along the direction that is being tested, so a tilt of the spins away from that direction has no exchange field.", "The finest k-mesh has 18,225 points. The directions' energies are summed on it by tetrahedra, which have no smearing but converge more slowly with the k-mesh. The density, the spin and orbital moments and the elements' shares have a Gaussian smearing of 0.1 eV. The PAW data and the cutoff, of 627 eV, are the defaults of the DFT code.", "The remaining notes are on the crystal's structure and ground state.", "The crystal lies 27 meV per atom above another structure of this formula, one from Alexandria in space group Cmmm too but with its atoms arranged differently."]}, "run_times": {"this_property": ["r²SCAN single point (6 atoms, 675 k-points, spin-polarised): 57 s on 4 vCPUs (Intel Xeon).", "NumPy and SciPy, dipolar sum over the spin density: 6 s on 4 vCPUs (Intel Xeon).", "r²SCAN single point with force-theorem magnetic anisotropy, continued from the converged state, 2 runs (6 atoms, 675 k-points, spin-polarised): 12 min (5,400-point k-mesh for the non-self-consistent bands) and 20 min (18,225-point k-mesh for the non-self-consistent bands) on 4 vCPUs (Intel Xeon).", "Together these used 2.3 vCPU-hours."]}}